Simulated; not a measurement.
{"series": "Responses to fields and strains: Wurtzites with 9 Zn on cation sites and 3 anion vacancies, in a cell of 48 formula units, stress-free", "what_changes": "the host", "about": "These values are gathered from the members' own records, and the series may have further members that aren't given here. A pair of members is compared in the methods that have both. The methods disagree on it if two put it in opposite orders, each by more than any stated margin, and it's otherwise too close to tell if one is within that margin. Signs are counted likewise. A percentage is null where the mean size is within the margin. Agreement between methods doesn't show that they're right.", "quantities": [{"quantity": "the wurtzite phase's static permittivity along c", "methods_and_checks": [{"for": ["AlN", "Al0.75Sc0.25N", "Al0.67Sc0.33N"], "about": "DFT, for one domain at 0 K, from structures that the learned potential PET-MAD proposed. Each functional has its own relaxations. Against measurements, the static permittivity of stress-free cells in r²SCAN+rVV10 had errors of −35 to +15% (9 values) in AlN and its alloys."}, {"for": ["GaN"], "about": "DFT, for one domain at 0 K, from structures that the learned potential PET-MAD proposed. Each functional has its own relaxations. Against measurements, the static permittivity of stress-free cells in r²SCAN+rVV10 had errors of +0 to +1% (2 values) in GaN."}], "members": [{"member": "AlN", "r²SCAN+rVV10": 9.74, "r²SCAN": 9.71, "PBEsol": 10.41, "LDA": 10.11, "HSE06": 9.43}, {"member": "GaN", "note": "Its own record lists a doubt. In PBEsol and LDA the wurtzite phase's gap is under 0.6 eV, where a functional's error in the gap can weigh heavily on the responses.", "r²SCAN+rVV10": 10.95, "r²SCAN": 10.96, "PBEsol": 11.72, "LDA": 11.23, "HSE06": 10.38}, {"member": "Al0.75Sc0.25N", "r²SCAN+rVV10": 13.3, "r²SCAN": 13.23, "PBEsol": 14.19, "LDA": 13.94, "HSE06": 12.64}, {"member": "Al0.67Sc0.33N", "r²SCAN+rVV10": 14.7, "r²SCAN": 14.65, "PBEsol": 15.73, "LDA": 15.51, "HSE06": 14.08}], "agreement": {"margin": 0.05, "all methods": {"on_each_member's_sign": {"agree": 4, "disagree": 0}, "on_each_pair's_order": {"agree": 6, "disagree": 0}}, "r²SCAN against r²SCAN+rVV10": {"on_each_member's_sign": {"agree": 4, "disagree": 0}, "on_each_pair's_order": {"agree": 6, "disagree": 0}, "mean_difference": -0.035, "mean_absolute_difference_as_percent_of_the_mean_size": 0.3, "mean_absolute_difference_in_changes_between_members_as_percent_of_their_mean_size": 1.5}, "PBEsol against r²SCAN+rVV10": {"on_each_member's_sign": {"agree": 4, "disagree": 0}, "on_each_pair's_order": {"agree": 6, "disagree": 0}, "mean_difference": 0.84, "mean_absolute_difference_as_percent_of_the_mean_size": 6.9, "mean_absolute_difference_in_changes_between_members_as_percent_of_their_mean_size": 7.0}, "LDA against r²SCAN+rVV10": {"on_each_member's_sign": {"agree": 4, "disagree": 0}, "on_each_pair's_order": {"agree": 6, "disagree": 0}, "mean_difference": 0.525, "mean_absolute_difference_as_percent_of_the_mean_size": 4.3, "mean_absolute_difference_in_changes_between_members_as_percent_of_their_mean_size": 10.8}, "HSE06 against r²SCAN+rVV10": {"on_each_member's_sign": {"agree": 4, "disagree": 0}, "on_each_pair's_order": {"agree": 6, "disagree": 0}, "mean_difference": -0.54, "mean_absolute_difference_as_percent_of_the_mean_size": 4.4, "mean_absolute_difference_in_changes_between_members_as_percent_of_their_mean_size": 6.4}}}, {"quantity": "the wurtzite phase's e33, in C/m²", "methods_and_checks": [{"for": ["AlN", "Al0.75Sc0.25N", "Al0.67Sc0.33N"], "about": "DFT, for one domain at 0 K, from structures that the learned potential PET-MAD proposed. Each functional has its own relaxations. Against measurements, the constants e of stress-free cells in r²SCAN+rVV10 had errors of −13 to +24% (14 values) in AlN and its alloys."}, {"for": ["GaN"], "about": "DFT, for one domain at 0 K, from structures that the learned potential PET-MAD proposed. Each functional has its own relaxations. This quantity wasn't checked against measurements in GaN."}], "members": [{"member": "AlN", "r²SCAN+rVV10": 1.4, "r²SCAN": 1.35, "PBEsol": 1.44, "LDA": 1.49, "HSE06": 1.37}, {"member": "GaN", "note": "Its own record lists a doubt. In PBEsol and LDA the wurtzite phase's gap is under 0.6 eV, where a functional's error in the gap can weigh heavily on the responses.", "r²SCAN+rVV10": 0.85, "r²SCAN": 0.79, "PBEsol": 0.8, "LDA": 0.85, "HSE06": 0.82}, {"member": "Al0.75Sc0.25N", "r²SCAN+rVV10": 2.19, "r²SCAN": 2.08, "PBEsol": 2.27, "LDA": 2.4, "HSE06": 2.09}, {"member": "Al0.67Sc0.33N", "r²SCAN+rVV10": 2.39, "r²SCAN": 2.33, "PBEsol": 2.47, "LDA": 2.58, "HSE06": 2.33}], "agreement": {"margin": 0.015, "all methods": {"on_each_member's_sign": {"agree": 4, "disagree": 0}, "on_each_pair's_order": {"agree": 6, "disagree": 0}}, "r²SCAN against r²SCAN+rVV10": {"on_each_member's_sign": {"agree": 4, "disagree": 0}, "on_each_pair's_order": {"agree": 6, "disagree": 0}, "mean_difference": -0.07, "mean_absolute_difference_as_percent_of_the_mean_size": 4.1, "mean_absolute_difference_in_changes_between_members_as_percent_of_their_mean_size": 3.3}, "PBEsol against r²SCAN+rVV10": {"on_each_member's_sign": {"agree": 4, "disagree": 0}, "on_each_pair's_order": {"agree": 6, "disagree": 0}, "mean_difference": 0.0375, "mean_absolute_difference_as_percent_of_the_mean_size": 3.7, "mean_absolute_difference_in_changes_between_members_as_percent_of_their_mean_size": 7.9}, "LDA against r²SCAN+rVV10": {"on_each_member's_sign": {"agree": 4, "disagree": 0}, "on_each_pair's_order": {"agree": 6, "disagree": 0}, "mean_difference": 0.122, "mean_absolute_difference_as_percent_of_the_mean_size": 7.2, "mean_absolute_difference_in_changes_between_members_as_percent_of_their_mean_size": 13.5}, "HSE06 against r²SCAN+rVV10": {"on_each_member's_sign": {"agree": 4, "disagree": 0}, "on_each_pair's_order": {"agree": 6, "disagree": 0}, "mean_difference": -0.055, "mean_absolute_difference_as_percent_of_the_mean_size": 3.2, "mean_absolute_difference_in_changes_between_members_as_percent_of_their_mean_size": 4.4}}}, {"quantity": "the wurtzite phase's d33 with its plane clamped, in pm/V", "methods_and_checks": [{"for": ["AlN", "Al0.75Sc0.25N", "Al0.67Sc0.33N"], "about": "DFT, for one domain at 0 K, from structures that the learned potential PET-MAD proposed. Each functional has its own relaxations. Against measurements, the constants d of stress-free cells in r²SCAN+rVV10 had errors of −22 to +28% (9 values) in AlN and its alloys."}, {"for": ["GaN"], "about": "DFT, for one domain at 0 K, from structures that the learned potential PET-MAD proposed. Each functional has its own relaxations. This quantity wasn't checked against measurements in GaN."}], "members": [{"member": "AlN", "r²SCAN+rVV10": 4.61, "r²SCAN": 4.43, "PBEsol": 5.09, "LDA": 5.0, "HSE06": 4.52}, {"member": "GaN", "note": "Its own record lists a doubt. In PBEsol and LDA the wurtzite phase's gap is under 0.6 eV, where a functional's error in the gap can weigh heavily on the responses.", "r²SCAN+rVV10": 2.69, "r²SCAN": 2.53, "PBEsol": 2.68, "LDA": 2.64, "HSE06": 2.63}, {"member": "Al0.75Sc0.25N", "r²SCAN+rVV10": 11.87, "r²SCAN": 10.98, "PBEsol": 13.59, "LDA": 14.14, "HSE06": 11.13}, {"member": "Al0.67Sc0.33N", "r²SCAN+rVV10": 14.98, "r²SCAN": 14.48, "PBEsol": 17.15, "LDA": 17.38, "HSE06": 14.6}], "agreement": {"margin": 0.05, "all methods": {"on_each_member's_sign": {"agree": 4, "disagree": 0}, "on_each_pair's_order": {"agree": 6, "disagree": 0}}, "r²SCAN against r²SCAN+rVV10": {"on_each_member's_sign": {"agree": 4, "disagree": 0}, "on_each_pair's_order": {"agree": 6, "disagree": 0}, "mean_difference": -0.432, "mean_absolute_difference_as_percent_of_the_mean_size": 5.1, "mean_absolute_difference_in_changes_between_members_as_percent_of_their_mean_size": 5.7}, "PBEsol against r²SCAN+rVV10": {"on_each_member's_sign": {"agree": 4, "disagree": 0}, "on_each_pair's_order": {"agree": 6, "disagree": 0}, "mean_difference": 1.09, "mean_absolute_difference_as_percent_of_the_mean_size": 12.8, "mean_absolute_difference_in_changes_between_members_as_percent_of_their_mean_size": 17.6}, "LDA against r²SCAN+rVV10": {"on_each_member's_sign": {"agree": 4, "disagree": 0}, "on_each_pair's_order": {"agree": 6, "disagree": 0}, "mean_difference": 1.25, "mean_absolute_difference_as_percent_of_the_mean_size": 15.0, "mean_absolute_difference_in_changes_between_members_as_percent_of_their_mean_size": 20.9}, "HSE06 against r²SCAN+rVV10": {"on_each_member's_sign": {"agree": 4, "disagree": 0}, "on_each_pair's_order": {"agree": 6, "disagree": 0}, "mean_difference": -0.318, "mean_absolute_difference_as_percent_of_the_mean_size": 3.7, "mean_absolute_difference_in_changes_between_members_as_percent_of_their_mean_size": 5.3}}}, {"quantity": "the wurtzite phase's thickness coupling kt², in %", "methods_and_checks": [{"for": ["AlN", "Al0.75Sc0.25N", "Al0.67Sc0.33N"], "about": "DFT, for one domain at 0 K, from structures that the learned potential PET-MAD proposed. Each functional has its own relaxations. Against measurements, the coupling of stress-free cells in r²SCAN+rVV10 had errors of −4 to +94% (7 values) in AlN and its alloys."}, {"for": ["GaN"], "about": "DFT, for one domain at 0 K, from structures that the learned potential PET-MAD proposed. Each functional has its own relaxations. This quantity wasn't checked against measurements in GaN."}], "members": [{"member": "AlN", "r²SCAN+rVV10": 7.0, "r²SCAN": 6.5, "PBEsol": 7.4, "LDA": 7.7, "HSE06": 6.9}, {"member": "GaN", "note": "Its own record lists a doubt. In PBEsol and LDA the wurtzite phase's gap is under 0.6 eV, where a functional's error in the gap can weigh heavily on the responses.", "r²SCAN+rVV10": 2.3, "r²SCAN": 2.0, "PBEsol": 2.0, "LDA": 2.2, "HSE06": 2.3}, {"member": "Al0.75Sc0.25N", "r²SCAN+rVV10": 18.1, "r²SCAN": 16.3, "PBEsol": 19.7, "LDA": 21.6, "HSE06": 17.2}, {"member": "Al0.67Sc0.33N", "r²SCAN+rVV10": 21.6, "r²SCAN": 20.6, "PBEsol": 23.3, "LDA": 24.6, "HSE06": 21.4}], "agreement": {"margin": 0.15, "all methods": {"on_each_member's_sign": {"agree": 4, "disagree": 0}, "on_each_pair's_order": {"agree": 6, "disagree": 0}}, "r²SCAN against r²SCAN+rVV10": {"on_each_member's_sign": {"agree": 4, "disagree": 0}, "on_each_pair's_order": {"agree": 6, "disagree": 0}, "mean_difference": -0.9, "mean_absolute_difference_as_percent_of_the_mean_size": 7.3, "mean_absolute_difference_in_changes_between_members_as_percent_of_their_mean_size": 7.2}, "PBEsol against r²SCAN+rVV10": {"on_each_member's_sign": {"agree": 4, "disagree": 0}, "on_each_pair's_order": {"agree": 6, "disagree": 0}, "mean_difference": 0.85, "mean_absolute_difference_as_percent_of_the_mean_size": 8.2, "mean_absolute_difference_in_changes_between_members_as_percent_of_their_mean_size": 10.4}, "LDA against r²SCAN+rVV10": {"on_each_member's_sign": {"agree": 4, "disagree": 0}, "on_each_pair's_order": {"agree": 6, "disagree": 0}, "mean_difference": 1.78, "mean_absolute_difference_as_percent_of_the_mean_size": 14.9, "mean_absolute_difference_in_changes_between_members_as_percent_of_their_mean_size": 19.0}, "HSE06 against r²SCAN+rVV10": {"on_each_member's_sign": {"agree": 4, "disagree": 0}, "on_each_pair's_order": {"agree": 6, "disagree": 0}, "mean_difference": -0.3, "mean_absolute_difference_as_percent_of_the_mean_size": 2.4, "mean_absolute_difference_in_changes_between_members_as_percent_of_their_mean_size": 4.1}}}, {"quantity": "the wurtzite phase's C33, in GPa", "methods_and_checks": [{"for": ["AlN", "Al0.75Sc0.25N", "Al0.67Sc0.33N"], "about": "DFT, for one domain at 0 K, from structures that the learned potential PET-MAD proposed. Each functional has its own relaxations. Against measurements, the stiffness of stress-free cells in r²SCAN+rVV10 had errors of −16 to +14% (19 values) in AlN and its alloys."}, {"for": ["GaN"], "about": "DFT, for one domain at 0 K, from structures that the learned potential PET-MAD proposed. Each functional has its own relaxations. Against measurements, the stiffness of stress-free cells in r²SCAN+rVV10 had errors of −2 to +5% (5 values) in GaN."}], "members": [{"member": "AlN", "r²SCAN+rVV10": 304.0, "r²SCAN": 305.0, "PBEsol": 283.0, "LDA": 298.0, "HSE06": 303.0}, {"member": "GaN", "note": "Its own record lists a doubt. In PBEsol and LDA the wurtzite phase's gap is under 0.6 eV, where a functional's error in the gap can weigh heavily on the responses.", "r²SCAN+rVV10": 315.0, "r²SCAN": 312.0, "PBEsol": 299.0, "LDA": 321.0, "HSE06": 314.0}, {"member": "Al0.75Sc0.25N", "r²SCAN+rVV10": 184.0, "r²SCAN": 189.0, "PBEsol": 167.0, "LDA": 170.0, "HSE06": 188.0}, {"member": "Al0.67Sc0.33N", "r²SCAN+rVV10": 159.0, "r²SCAN": 161.0, "PBEsol": 144.0, "LDA": 148.0, "HSE06": 160.0}], "agreement": {"margin": 1.5, "all methods": {"on_each_member's_sign": {"agree": 4, "disagree": 0}, "on_each_pair's_order": {"agree": 6, "disagree": 0}}, "r²SCAN against r²SCAN+rVV10": {"on_each_member's_sign": {"agree": 4, "disagree": 0}, "on_each_pair's_order": {"agree": 6, "disagree": 0}, "mean_difference": 1.25, "mean_absolute_difference_as_percent_of_the_mean_size": 1.1, "mean_absolute_difference_in_changes_between_members_as_percent_of_their_mean_size": 4.3}, "PBEsol against r²SCAN+rVV10": {"on_each_member's_sign": {"agree": 4, "disagree": 0}, "on_each_pair's_order": {"agree": 6, "disagree": 0}, "mean_difference": -17.2, "mean_absolute_difference_as_percent_of_the_mean_size": 7.2, "mean_absolute_difference_in_changes_between_members_as_percent_of_their_mean_size": 3.2}, "LDA against r²SCAN+rVV10": {"on_each_member's_sign": {"agree": 4, "disagree": 0}, "on_each_pair's_order": {"agree": 6, "disagree": 0}, "mean_difference": -6.25, "mean_absolute_difference_as_percent_of_the_mean_size": 3.8, "mean_absolute_difference_in_changes_between_members_as_percent_of_their_mean_size": 11.1}, "HSE06 against r²SCAN+rVV10": {"on_each_member's_sign": {"agree": 4, "disagree": 0}, "on_each_pair's_order": {"agree": 6, "disagree": 0}, "mean_difference": 0.75, "mean_absolute_difference_as_percent_of_the_mean_size": 0.7, "mean_absolute_difference_in_changes_between_members_as_percent_of_their_mean_size": 2.9}}}]}